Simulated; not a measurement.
{"material": "amorphous Ti₇₂Si₂₈ oxide", "nominal_atomic_percent": {"O": 66.67, "Si": 9.33, "Ti": 24.0}, "how_its_cells_were_made": "The learned potential PET-MAD-S 1.6 cooled 6 melts of about 100 atoms (starting temperature 3200 to 3700 K) at 71 to 81 K/ps, with its pressure corrected to DFT's, to 45% of their starting temperature, and then to 300 K in a few ps. VASP, in r²SCAN+rVV10 without spin, then relaxed each glass's atoms and volume at 0 K. Springs kept the hot anions from pairing. So fast a quench leaves more disorder than a real glass has, and the composition may really crystallise or unmix.", "cell": "Number 3 of 6. One cell's values scatter about the glass's.", "atoms_in_the_cell": {"O": 66, "Si": 9, "Ti": 24}, "structure": {"method": "A learned potential's quench, last relaxed in r²SCAN+rVV10 by our DFT code.", "cubic_cell_side_angstrom": 10.897, "positions_angstrom": {"O": [[3.84, 2.48, 6.85], [0.31, 9.79, 0.44], [7.4, 2.35, 5.63], [5.06, 3.39, 4.68], [0.03, 6.54, 8.4], [9.51, 1.82, 10.26], [9.06, 0.4, 4.58], [6.95, 3.87, 9.12], [8.41, 9.26, 6.63], [2.0, 4.56, 0.77], [8.15, 6.21, 6.69], [2.21, 2.98, 3.59], [10.59, 9.27, 3.27], [0.08, 1.68, 1.81], [1.21, 8.8, 8.98], [8.72, 10.65, 8.9], [5.3, 5.26, 2.82], [1.61, 1.41, 6.63], [0.96, 6.7, 1.97], [2.72, 9.62, 6.08], [6.89, 5.49, 0.69], [10.04, 6.68, 0.06], [2.64, 10.52, 10.41], [9.94, 7.59, 5.05], [4.06, 0.76, 4.81], [9.39, 6.37, 2.94], [6.01, 7.63, 1.9], [4.05, 0.03, 8.07], [1.06, 5.96, 4.55], [9.82, 1.68, 7.53], [6.04, 6.64, 8.65], [2.93, 8.18, 1.4], [9.46, 4.05, 0.75], [4.44, 2.11, 2.14], [6.72, 0.7, 2.97], [8.88, 8.07, 9.0], [2.14, 8.2, 4.05], [9.78, 4.68, 5.17], [4.28, 6.0, 0.59], [1.95, 3.25, 8.65], [2.2, 2.14, 0.41], [7.51, 4.68, 4.36], [0.44, 0.33, 9.12], [5.57, 0.58, 10.56], [9.01, 0.2, 1.87], [4.58, 8.8, 4.1], [4.85, 8.16, 6.82], [4.13, 6.2, 5.12], [4.38, 8.53, 9.47], [10.55, 2.47, 4.84], [4.63, 10.23, 1.87], [7.24, 2.58, 0.38], [6.75, 6.97, 4.55], [2.3, 7.15, 7.15], [6.59, 9.25, 8.49], [8.55, 2.63, 2.85], [6.15, 1.74, 7.98], [1.92, 10.64, 2.65], [7.83, 9.38, 3.68], [6.02, 4.53, 6.71], [1.7, 3.99, 6.15], [8.66, 5.45, 9.23], [0.22, 4.22, 2.67], [4.5, 3.14, 10.02], [2.21, 6.56, 9.81], [10.88, 10.21, 5.96]], "Si": [[9.83, 0.92, 8.98], [5.62, 6.11, 1.48], [5.44, 8.11, 8.31], [8.18, 9.3, 8.23], [1.15, 10.06, 9.97], [8.15, 0.05, 3.27], [9.67, 6.73, 9.4], [1.48, 7.27, 8.53], [2.3, 2.88, 7.13]], "Ti": [[7.15, 5.44, 7.95], [3.37, 7.79, 5.79], [8.62, 3.17, 4.56], [0.7, 4.24, 4.64], [0.19, 10.56, 2.06], [10.28, 5.67, 1.62], [2.74, 3.44, 10.29], [9.49, 9.39, 5.17], [6.05, 2.29, 9.68], [5.81, 2.75, 6.48], [10.64, 1.11, 6.03], [3.92, 2.27, 3.86], [5.57, 5.27, 4.6], [7.88, 4.32, 10.7], [2.54, 6.53, 0.68], [8.64, 6.13, 4.92], [1.42, 3.03, 1.91], [3.19, 9.29, 2.78], [3.23, 0.3, 6.44], [0.52, 7.47, 3.66], [4.26, 10.32, 9.71], [5.52, 0.78, 1.58], [6.24, 8.35, 3.54], [9.19, 2.1, 1.2]]}}, "density": {"method": "The volume that VASP's r²SCAN+rVV10 gave after the learned potential's quench.", "known_error": "It was 4% from the measured density (root mean square) in 45 oxide glasses and dense films.", "g_per_cm3": 3.15}, "thermal_conductivity": {"method": "Calculated by the harmonic theory of Allen and Feldman, in r²SCAN+rVV10 without spin, by our plane-wave PAW DFT code. That relaxed the cell's atoms again at its volume, to 0.003 eV/Å, and found its force constants by perturbation theory, at 500 eV and Γ. They were interpolated to 4×4×4 wavevectors, with the long-ranged forces of the Born charges. A mode's diffusivity sums its couplings to the others by the heat flux, and we gave that sum's delta function a Gaussian's standard deviation of 1.3 meV, which is four spacings of the lower half of the modes. The modes have Bose–Einstein statistics, and the structure is frozen at every temperature. Anharmonicity, the long free paths of sound waves, any electrons' heat and a film's interfaces are left out.", "known_error": "It usually reads low, and it failed its check on films. For about 55 bulk oxide glasses at room temperature, it gave a median 0.8 of the measured value, and 0.65 to 1.1 for eight in ten. About a quarter of those were measured as diffusivities, which we multiplied by our own heat capacities. For 19 oxide and nitride films the median was 0.8 too, but that range was 0.5 to 1.6, and it predicted the changes between one laboratory's films no better than assuming none. In–Zn and In–Ga–Zn oxides read 0.45 to 0.75, and no oxide of Hf or Zr could be checked. Other temperatures are nearly unchecked, and the cold values can be much lower still, as Si₃N₄'s was at 100 K.", "at_300_k_w_per_m_k": 0.969, "along_x_y_and_z_at_300_k_w_per_m_k": [0.962, 0.948, 0.997], "by_temperature_w_per_m_k": {"100 K": 0.477, "150 K": 0.664, "200 K": 0.798, "250 K": 0.896, "300 K": 0.969, "400 K": 1.07, "500 K": 1.13, "600 K": 1.16}}, "dielectric_response": {"method": "Perturbation theory in r²SCAN+rVV10 by our DFT code, on a shifted 2×2×2 mesh, with the ions' part from the harmonic modes at Γ. One soft mode can dominate that part in a cell.", "known_error": "These weren't themselves checked against measurements. In 356 oxide cells both constants were a median 2% above those of a method in VASP, whose static constant erred by about 25% against measured oxides. That one was 1.6 to 1.8 times too high for five of nine films with much La or Zr, and only 0.4 to 0.6 of the four highest measured constants, those of Nb₂O₅, SrTa₂O₆, LaLuO₃ and a bismuth borate.", "electronic_dielectric_constant": 4.02, "static_dielectric_constant": 14.6, "mean_born_charges_e": {"O": -2.3, "Si": 3.94, "Ti": 4.86}}, "run_times": ["r²SCAN+rVV10 relaxation, perturbation theory with a field and Allen–Feldman sums in our DFT code (99 atoms): 499 s on 16 vCPUs (AMD EPYC)."]}